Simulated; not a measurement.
{"formula": "AgSn2SeS3", "space_group": "R-3m", "property": "Mössbauer parameters", "of": {"nucleus": "119Sn"}, "method": {"name": "r²SCAN+rVV10", "program": "dft", "known_error": "In our tests its isomer shifts missed 27 measured ones by 0.12 mm/s on average, and its splittings were typically a quarter off, and too large for tin(II)."}, "notes": ["The parameters are for atoms at rest. Velocities are for the γ ray of 23.87 keV. The splitting has the sign of eQVzz, for the excited level's tabulated quadrupole moment Q of −132 mb (Stone, IAEA, INDC(NDS)-0833, 2021). A site's number counts its element's sites in the structure's order.", "The isomer shift is against CaSnO₃ or SnO₂, from the density at the nucleus by a straight line that is fitted to the measured shifts of 27 sites. How well it ranks similar crystals hasn't been tested.", "Spin–orbit coupling is left out, which can move the gradients at and beside Sn. In our tests it moved some heavy elements' by next to nothing, and Bi's in Bi₂Se₃ by over half.", "Where the asymmetry is near 1, the signs and Vzz's axis say little."], "structure": {"cell": {"a": 7.787, "c": 19.025}, "sites": [["Ag", "6c", 0, 0, 0.3943], ["Sn", "3a", 0, 0, 0], ["Sn", "9d", 0.5, 0, 0.5], ["Se", "6c", 0, 0, 0.2509], ["S", "18h", 0.1564, 0.8436, 0.0916]], "relaxed_in": "r²SCAN+rVV10", "starting_structure": "a calculated one from the Alexandria database"}, "values": {"sites": {"Sn1": {"isomer_shift_mm_per_s": 3.13, "quadrupole_splitting_mm_per_s": 0.27, "Vzz_1e21_V_per_m2": -3.2, "asymmetry": 0, "Vzz_axis": "along c"}, "Sn2": {"isomer_shift_mm_per_s": 1.67, "quadrupole_splitting_mm_per_s": 0.15, "Vzz_1e21_V_per_m2": 1.6, "asymmetry": 0.98}}, "mean_isomer_shift_mm_per_s": 2.04}, "ground_state": {"method": "r²SCAN+rVV10", "program": "dft", "energy_above_hull_meV_per_atom": 54, "magnetic_order": "none"}, "notes_on_the_results": {"notes": ["At Sn2 the asymmetry is so near 1 that the quadrupole splitting and Vzz have no sign.", "By Löwdin's projections, Sn1's valence shell holds 1.67 s and 1.75 p electrons, of which the p orbital along the axis of Vzz holds 0.60 electrons, and the two across it 0.57 each on average; Sn2's valence shell holds 1.32 s and 1.95 p electrons, of which the p orbital along the axis of Vzz holds 0.65 electrons, and the two across it 0.65 each on average. These counts move charge from anions to cations, so they compare only between sites with like neighbours, and to about 0.03 electron. In our tests an imbalance of under 0.2 electron followed the gradient poorly. In a few test crystals an s electron was worth about +3.6 mm/s of shift, and a p electron −0.4."]}, "run_times": {"this_property": ["r²SCAN+rVV10 single point with electric field gradients, 2 runs (14 atoms): 11 s (7×7×7 k-mesh) and 13 s (8×8×8 k-mesh) on 16 vCPUs (AMD EPYC).", "r²SCAN+rVV10 single point (14 atoms, 7×7×7 k-mesh): 16 s on 16 vCPUs (AMD EPYC).", "Together these used 11 vCPU-minutes."]}}